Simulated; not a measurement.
{"subject": "Diffusion of one Au adatom on Ir(110)", "series": ["Adatoms on Ir(110), in which the adatom changes", "Au adatoms on metals' fcc (110) faces, in which the substrate's metal changes"], "substrate": "The cell has Ir₈₄ and one adatom, in 10.83 × 11.49 Å at 90°, and is 23.6 Å high. It was cut from the fcc crystal (a = 3.830 Å in PBEsol), with close-packed rows along x, and its lowest 36 atoms are held. The clean slab was relaxed in each semilocal method, also from one random shake, which found nothing lower by over 0.02 eV. No other reconstruction was tried, whatever the real face does.", "method": {"PBEsol": "Plane-wave PAW in the DFT code, with a cutoff of 420 eV (the middle of a smooth one), 3 × 3 k-points centred on Γ, Gaussian smearing of 0.15 eV extrapolated to zero, and a dipole correction. Sites and saddles were run without spin, unless a test of each found a lower magnetic state. Each site and saddle is converged to 0.03 eV/Å on DFT's own forces, and each saddle's DFT curvature along its path is negative or nearly zero, unless a doubt says otherwise. Forces had an SCF tolerance of 1e-6 eV an atom, which is looser than the default. Each energy had the default, and the program's search for lower electronic states. In a magnetic slab that search keeps the order of the slab's moments.", "r²SCAN+rVV10": "Converged in the same way at its own lattice constant (+0.1%), with a cutoff of 570 eV. Its points began at PBEsol's, and it had no search of its own for other sites or paths.", "RPBE": "Converged in the same way at its own lattice constant (+1.5%), with a cutoff of 420 eV. Its points began at PBEsol's, and it had no search of its own for other sites or paths.", "search": "The learned potential PET-MAD-S v1.6.0, corrected to this case's 26 PBEsol points, proposed the structures. From 9 unlike places it found 1 site and traced 2 paths between sites, and 2 exchanges with one surface atom, of which DFT followed the lowest if it came within about 0.6 eV of the hops. Every energy here is DFT's, but which sites a saddle joins, and the stability of each point in other directions, rest on that corrected potential.", "left_out": "The energies have no zero-point or thermal part, and no spin–orbit coupling. The cell is neutral, and the surface has no defects but those named."}, "known_errors": ["Against 87 measured barriers on flat faces, mostly of metals, r²SCAN+rVV10's median error is 26% (0.08 eV), more often too high than too low, which misses our mark of 20%. Between cases that share an adatom or a substrate and differ by over 0.1 eV, it has the right order in 169 of 186 pairs, with a mean error of 47% of the mean difference. The measurements have errors too, and those of different laboratories sometimes differ severalfold. On the 67 that all three have, the median errors are 25% in r²SCAN+rVV10, 26% in PBEsol and 19% in RPBE.", "Against 26 measured adsorption energies of metal atoms, nearly all on metals, r²SCAN+rVV10's median error is 26% (0.53 eV; always guessing the measured median gives 15%), and it binds too strongly in 21. That misses our mark of 10%.", "A harder search from other starts, begun on another potential, was made for 24 random cases of this sort. It changed none of 31 barriers by over 0.03 eV, and 2 more had a value in only one of the searches. Rearranged structures are only met by chance, and it met one over 0.1 eV below the usual search's lowest in 1 of those cases. In one its lowest site was 1.6 eV (20%) higher.", "In 15 random cases on flat metals, two more layers with a finer k-mesh and more vacuum changed barriers by a mean of 0.01 eV (2% of their mean size) and at most 0.03 eV, and adsorption energies by a mean of 0.04 eV (1% or less of their mean size) and at most 0.14 eV. In 1 case the larger cell gave no barrier. In one more the two cells' lowest sites were unlike structures, 2.8 eV apart.", "In 11 random cases on flat metals, a wider cell changed barriers by a mean of 0.01 eV (3% of their mean size) and at most 0.07 eV, and adsorption energies by a mean of 0.04 eV (1% of their mean size) and at most 0.11 eV. In one more the two cells' lowest sites were unlike structures, 1.1 eV apart."], "meanings": "An adsorption energy is from the clean slab and the free atom, and is negative where the atom binds. A barrier for hopping is the highest saddle on the lowest route that was found from the adatom's lowest site to a copy of it, less that site's energy. A structure counts as rearranged, and not as a site, if an atom of the slab has left its place, or if the adatom lies over 2 Å below where it would touch the slab from above (by covalent radii). In an exchange the adatom takes a surface atom's place, and that atom becomes the adatom. Its barrier also counts from the lowest site.", "doubts": ["Some of these results are doubtful; see the notes after them."], "energies_eV": {"barrier for hopping, in the easiest direction": {"PBEsol": 0.599, "r²SCAN+rVV10": 0.509, "RPBE": 0.384}, "barrier for hopping, in any other direction": {"PBEsol": 1.034, "r²SCAN+rVV10": 0.972, "RPBE": 0.639}, "barrier for exchange with a surface atom": {"PBEsol": 1.384, "r²SCAN+rVV10": 1.273, "RPBE": 1.222}, "adsorption energy": {"PBEsol": -4.173, "r²SCAN+rVV10": -4.186, "RPBE": -2.963}}, "agreement_between_methods": ["The barrier for hopping spans 0.215 eV among these 3 methods, or 43% of their mean size.", "The adsorption energy spans 1.223 eV among these 3 methods, or 32% of their mean size.", "Of the easiest hop and exchange, the easiest hop is lower in PBEsol, r²SCAN+rVV10 and RPBE.", "They agree on the sign of each energy that more than one of them gives."], "rates_per_second": {"about": "At 25, 100, 250 and 400 °C, for crossing one copy of that saddle from the site that its barrier counts from, by transition-state theory with no tunnelling or recrossing. Every method takes PBEsol's prefactors, which treat the adatom alone, on a held slab, as a quantum harmonic oscillator. The prefactors haven't been checked against measurements, and an error of 0.1 eV in a barrier changes a rate 49-fold at 25 °C and 5.6-fold at 400 °C.", "hopping, in the easiest direction": {"prefactor": "1.8e12, 1.8e12, 1.8e12, 1.8e12 (from vibrations of 1.7, 2.8 and 3.5 THz at the site, and 3.0 and 3.3 THz across the saddle)", "PBEsol": "1.3e2, 1.4e4, 3.0e6, 5.8e7", "r²SCAN+rVV10": "4.4e3, 2.4e5, 2.2e7, 2.7e8", "RPBE": "5.7e5, 1.1e7, 3.5e8, 2.3e9", "fastest_over_slowest": "4.3e3, 8.0e2, 1.2e2, 41"}, "hopping, in any other direction": {"prefactor": "2.4e12, 2.4e12, 2.4e12, 2.4e12 (from vibrations of 1.7, 2.8 and 3.5 THz at the site, and 1.9 and 3.7 THz across the saddle)", "PBEsol": "7.9e-6, 2.6e-2, 2.6e2, 4.3e4", "r²SCAN+rVV10": "8.8e-5, 1.8e-1, 1.0e3, 1.3e5", "RPBE": "3.8e1, 5.6e3, 1.7e6, 3.9e7", "fastest_over_slowest": "4.8e6, 2.2e5, 6.4e3, 9.1e2"}, "exchange with a surface atom": {"prefactor": "1.8e12, 1.8e12, 1.8e12, 1.8e12 (assumed to be that for hopping in the easiest direction, so these rates may be tenfold off or more)", "PBEsol": "7.1e-12, 3.6e-7, 8.2e-2, 7.7e1", "r²SCAN+rVV10": "5.4e-10, 1.1e-5, 9.6e-1, 5.2e2", "RPBE": "3.9e-9, 5.5e-5, 3.0e0, 1.2e3", "fastest_over_slowest": "5.5e2, 1.5e2, 36, 16"}}, "routes_in_PBEsol": {"barrier for hopping, in the easiest direction": "The route runs along the close-packed rows. On the corrected potential the route has 1 move, of 2.7 Å, and advances by (2.7, 0.0) Å.", "barrier for hopping, in any other direction": "The route runs across the close-packed rows. On the corrected potential the route has 1 move, of 3.8 Å, and advances by (0.0, 3.8) Å.", "barrier for exchange with a surface atom": "On the corrected potential the Ir atom that is pushed out ends 4.9 Å from where the adatom was, across the close-packed rows."}, "sites_and_saddles_in_PBEsol": {"lowest site": {"place": "a hollow of the trough", "nearest_neighbours_A": "1 Ir at 2.69, 4 Ir at 2.74", "height_over_the_clean_slab's_outermost_atom_A": 1.41, "most_displaced_atom_of_the_slab": "Ir, by 0.10 Å", "adatom's_Bader_charge_e": -0.16, "adatom's_Hirshfeld_moment_muB": 0.0, "change_in_the_work_function_eV": 0.0, "atoms_around_the_adatom_A": "Au 0.00 0.00 0.00; Ir 0.00 0.00 -2.69; Ir 1.37 -1.93 -1.38; Ir -1.37 -1.93 -1.38; Ir -1.37 1.93 -1.38; Ir 1.37 1.93 -1.38; Ir -2.72 0.00 -2.60; Ir 2.72 0.00 -2.60"}, "saddle of the hop in the easiest direction": {"energy_over_the_lowest_site_eV": 0.599, "place": "a long bridge, in the trough", "nearest_neighbours_A": "2 Ir at 2.58", "height_over_the_clean_slab's_outermost_atom_A": 1.74, "most_displaced_atom_of_the_slab": "Ir, by 0.05 Å", "adatom's_Bader_charge_e": -0.12, "adatom's_Hirshfeld_moment_muB": 0.0, "change_in_the_work_function_eV": -0.07, "adatom's_rough_share_of_the_motion_along_the_path": 0.99, "atoms_around_the_adatom_A": "Au 0.00 0.00 0.00; Ir 0.00 1.93 -1.71; Ir 0.00 -1.93 -1.71; Ir -1.37 0.00 -2.96; Ir 1.37 0.00 -2.96; Ir 2.72 -1.91 -1.74; Ir 2.72 1.91 -1.74; Ir -2.72 1.91 -1.74; Ir -2.72 -1.91 -1.74"}, "saddle of the hop in another direction": {"energy_over_the_lowest_site_eV": 1.034, "place": "a short bridge, on a row", "nearest_neighbours_A": "2 Ir at 2.59", "height_over_the_clean_slab's_outermost_atom_A": 2.22, "most_displaced_atom_of_the_slab": "Ir, by 0.06 Å", "adatom's_Bader_charge_e": -0.15, "adatom's_Hirshfeld_moment_muB": 0.0, "change_in_the_work_function_eV": -0.12, "adatom's_rough_share_of_the_motion_along_the_path": 1.0, "atoms_around_the_adatom_A": "Au 0.00 0.00 0.00; Ir 1.39 0.00 -2.18; Ir -1.39 0.00 -2.18; Ir 0.00 -1.91 -3.41; Ir 0.00 1.91 -3.41; Ir 1.35 -3.83 -2.22; Ir -1.35 -3.83 -2.22; Ir -1.35 3.83 -2.22; Ir 1.35 3.83 -2.22; Ir -4.07 0.00 -2.22; Ir 4.07 0.00 -2.22"}, "saddle of the exchange": {"energy_over_the_lowest_site_eV": 1.384, "nearest_neighbours_A": "1 Ir at 2.59, 1 Ir at 2.62, 1 Ir at 2.75, 1 Ir at 2.82, 1 Ir at 2.96", "height_over_the_clean_slab's_outermost_atom_A": 1.08, "most_displaced_atom_of_the_slab": "Ir, by 1.36 Å, with its neighbours 1 Ir at 2.47, 1 Ir at 2.57, 1 Au at 2.59, 1 Ir at 2.69, 1 Ir at 2.74 Å", "adatom's_Bader_charge_e": -0.18, "adatom's_Hirshfeld_moment_muB": 0.0, "change_in_the_work_function_eV": 0.05, "adatom's_rough_share_of_the_motion_along_the_path": 0.33, "atoms_around_the_adatom_A": "Au 0.00 0.00 0.00; Ir -0.63 -2.49 -0.38; Ir 0.93 0.60 -2.37; Ir -0.45 2.49 -1.07; Ir 2.25 -1.35 -1.03; Ir -1.80 0.58 -2.28; Ir -3.06 -1.40 -1.04; Ir 2.26 2.50 -1.06; Ir -0.45 -1.32 -3.67; Ir 0.91 -3.22 -2.30; Ir -3.16 2.49 -1.07"}, "end of the exchange": {"nearest_neighbours_A": "2 Ir at 2.75, 1 Ir at 2.76, 1 Ir at 2.81, 2 Ir at 2.82, 1 Ir at 2.89, 1 Ir at 2.93", "height_over_the_clean_slab's_outermost_atom_A": 0.32, "most_displaced_atom_of_the_slab": "Ir, by 2.82 Å, with its neighbours 1 Ir at 2.48, 1 Ir at 2.53, 1 Ir at 2.54, 1 Ir at 2.69, 1 Au at 2.76 Å", "place": "in the place of the atom that it pushed out", "adatom's_Bader_charge_e": -0.14, "adatom's_Hirshfeld_moment_muB": 0.0, "change_in_the_work_function_eV": -0.03, "atoms_around_the_adatom_A": "Au 0.00 0.00 0.00; Ir 2.73 -0.02 -0.31; Ir 1.29 1.89 -1.52; Ir -1.65 -2.00 0.95; Ir 1.32 -1.95 -1.55; Ir -1.44 1.89 -1.52; Ir -2.81 -0.09 -0.26; Ir -1.43 -1.95 -1.59; Ir -0.07 -0.03 -2.93; Ir -0.06 -3.79 -0.28; Ir -0.08 3.80 -0.33; Ir 2.63 -0.02 -2.92; Ir -2.77 -0.02 -2.93"}}, "clean_surface": {"work_function_eV": {"PBEsol": 5.07, "r²SCAN+rVV10": 5.05, "RPBE": 4.83}, "top_layer's_d_band_centre_from_the_Fermi_level_eV": {"PBEsol": {"Ir": -2.09}}, "largest_Hirshfeld_moment_of_an_atom_muB": {"PBEsol": 0.0, "r²SCAN+rVV10": 0.41, "RPBE": 0.0}}, "free_atom": {"moment_muB": {"PBEsol": 1.0, "r²SCAN+rVV10": 1.0, "RPBE": 1.0}}, "notes_on_the_results": {"doubts": ["For the lowest site, saddle of the hop in the easiest direction, saddle of the hop in another direction, saddle of the exchange and clean slab, the program warned in r²SCAN+rVV10 that it couldn't confirm the electronic state as the lowest.", "The clean slab is magnetic in r²SCAN+rVV10 (up to 0.41 μB on an atom), but not in PBEsol and RPBE. That magnetism may be an error of the functional, which its values then carry."]}, "run_times": ["r²SCAN+rVV10 relaxation of a bulk metal in the DFT code (1 atoms): 12 s on 8 vCPUs (AMD EPYC).", "r²SCAN+rVV10 relaxation of a clean slab (84 atoms): 2,723 s on 16 vCPUs (AMD EPYC).", "PBEsol relaxation of a bulk metal in the DFT code (1 atoms): 8 s on 8 vCPUs (AMD EPYC).", "PBEsol relaxation of a clean slab, 2 runs (84 atoms): 101 to 340 s each on 16 vCPUs (AMD EPYC).", "search for sites and paths on the learned potential PET-MAD-S v1.6.0 (85 atoms): 207 s on 8 vCPUs (AMD EPYC).", "PBEsol single points that steer the search in the DFT code, 3 runs (85 atoms): 14 to 22 s each on one H100.", "search for sites and paths on the learned potential PET-MAD-S v1.6.0, corrected to the DFT points so far, 3 runs (85 atoms): 163 to 327 s each on 8 vCPUs (AMD EPYC, Intel Xeon).", "PBEsol points that settle a minimum, and its search for lower states, in the DFT code, 2 runs (85 atoms): 32 to 39 s each on one H100.", "PBEsol points that settle a saddle, and its search for lower states, in the DFT code, 4 runs (85 atoms): 40 to 51 s each on one H100.", "PBEsol single point of a clean slab, with the search for lower states, in the DFT code (84 atoms): 331 s on 16 vCPUs (AMD EPYC).", "PBEsol states of a free atom in the DFT code (1 atoms): 10 s on 8 vCPUs (AMD EPYC).", "PBEsol single points for the adatom's vibrations in the DFT code, 3 runs (85 atoms): 19 to 21 s each on one H100.", "r²SCAN+rVV10 single point of a clean slab, with the search for lower states, in the DFT code (84 atoms): 2,561 s on 16 vCPUs (AMD EPYC).", "r²SCAN+rVV10 states of a free atom in the DFT code (1 atoms): 41 s on 8 vCPUs (AMD EPYC).", "r²SCAN+rVV10 points that settle a minimum, and its search for lower states, in the DFT code (85 atoms): 100 s on one H100.", "r²SCAN+rVV10 points that settle a saddle, and its search for lower states, in the DFT code, 3 runs (85 atoms): 96 to 144 s each on one H100.", "RPBE relaxation of a bulk metal in the DFT code (1 atoms): 9 s on 8 vCPUs (AMD EPYC).", "RPBE relaxation of a clean slab, 2 runs (84 atoms): 121 to 388 s each on 16 vCPUs (AMD EPYC).", "RPBE single point of a clean slab, with the search for lower states, in the DFT code (84 atoms): 353 s on 16 vCPUs (AMD EPYC).", "RPBE states of a free atom in the DFT code (1 atoms): 9 s on 8 vCPUs (AMD EPYC).", "RPBE points that settle a minimum, and its search for lower states, in the DFT code (85 atoms): 43 s on one H100.", "RPBE points that settle a saddle, and its search for lower states, in the DFT code, 3 runs (85 atoms): 36 to 68 s each on one H100."]}